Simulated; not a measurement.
{"formula": "ZrPtSi3", "space_group": "P2/m", "property": "optical response and colour of a metal", "method": {"name": "r²SCAN", "program": "dft", "known_error": "In our tests on 21 metals, its reflectance near 633 nm missed the measured one by 4 percentage points in the median, but by 19 to 28 in copper, TiN and AuAl₂, and in an earlier test by 38 in VN."}, "notes": ["The spectrum is that of independent particles, without local fields or spin–orbit coupling. The free electrons' damping isn't calculated, but taken as 0.1 eV. The transitions between bands are smeared by 0.1 eV, and their lifetimes, which would smooth peaks and dips, are left out.", "A reflectance is a flat surface's at normal incidence, and the colour is that of its mirror reflection in daylight. They and ε are means over polarisations. The film is free-standing and has that mean ε, and the sunlight is AM1.5G. The sphere is far smaller than the wavelength, and a value for a range is a mean over photon energy.", "The lowest plasmon is taken as the first energy at which ε₁ rises through zero with an ε₂ under 2, or under 5 if that zero is sharp. The strongest peak of energy loss can lie far higher. Over 8 eV ε₁ often grazes zero, so the plasmon can be many eV wide, and another zero could have counted. Its energy hasn't been tested against measurement."], "structure": {"cell": {"a": 4.116, "b": 3.845, "c": 10.699, "beta": 100.24}, "sites": [["Zr", "2m", 0.1864, 0, 0.3576], ["Pt", "2n", 0.3584, 0.5, 0.7718], ["Si", "2m", 0.4524, 0, 0.1048], ["Si", "2n", 0.0689, 0.5, 0.1117], ["Si", "2n", 0.2751, 0.5, 0.5525]], "relaxed_in": "r²SCAN", "starting_structure": "a calculated one from the Alexandria database"}, "values": {"unscreened_plasma_energy_of_free_electrons_eV": 3.23, "least_unscreened_plasma_energy_over_polarisations_eV": 2.31, "polarisation_of_plasmon_and_onset": "in the direction in which the crystal conducts best", "lowest_plasmon_eV": 19.39, "interband_onset_eV": null, "reflectance_percent": {"450 nm": 50, "550 nm": 52, "633 nm": 52, "650 nm": 52}, "permittivity_at_633_nm": {"ε1": 5.9, "ε2": 21}, "interband_ε2": {"0.5 eV": 61, "0.75 eV": 54, "1 eV": 34, "1.25 eV": 26, "1.5 eV": 22, "2 eV": 21, "3 eV": 18, "5 eV": 12}, "colour_CIELAB": {"L*": 77, "a*": 0, "b*": 2, "C*": 2}, "sunlight_absorbed_by_an_opaque_piece_percent": 44, "daylight_through_a_10_nm_film_percent": 21, "width_of_hyperbolic_range_eV": 0.0, "absorption_of_a_small_sphere_in_water_um2_per_um3": {"400 to 700 nm": 12, "700 to 1350 nm": 4.8}, "mean_interband_ε2_from_800_to_2500_nm": 39}, "ground_state": {"method": "r²SCAN", "program": "dft", "energy_above_hull_meV_per_atom": 76, "magnetic_order": "none"}, "notes_on_the_results": {"notes": ["The free electrons' plasma energy is 3.23 eV (3.7 along b, 3.5 nearly perpendicular to the bc plane and 2.3 at 3° from c). The plasmon is given for light polarised in the direction in which the crystal conducts best. That polarisation's ε₁ first rises through zero at 0.47 eV, but with an ε₂ of 99 that is too damped to count as a plasmon. The lowest zero that is sharp, or has little loss, is the plasmon at 19.39 eV.", "For light polarised in the direction in which the crystal conducts best, the ε₂ of the transitions between bands is already over 1 at 0.3 eV, the lowest energy that is looked at, so no onset is given. A clear window, in which it stays under 1 just above the plasmon, is looked for only where the plasmon lies under 5 eV.", "At 633 nm, by axis, ε is −2.3 + 21i along b, 7.7 + 19i at 5° from a and 12 + 24i nearly perpendicular to the ab plane. Depending on the polarisation, the reflectance runs from 48 to 56%, a contrast of 8 points.", "The absorption of a small sphere of it in water has no strong, clear peak between 0.5 and 5 eV, but rises to 44 μm² per μm³ by 5 eV. The sphere's plasmon needs ε₁ near −3.5 and a small ε₂.", "From 0.56 eV to 2.75 eV, ε₁ is negative for one polarisation and positive for another, and that is the widest of several such stretches. But to count as hyperbolic it has to be larger in size than ε₂ in both, and no such range is 0.05 eV wide. Within that stretch it comes nearest at 1.28 eV, where ε is −12 + 32i along b and 17 + 23i nearly perpendicular to the ab plane."]}, "run_times": {"this_property": ["r²SCAN single point with independent-particle optics (10 atoms, 336 k-points, 168-point k-mesh for the optics, 114 bands, k·p interpolation between the k-points): 98 s on 4 vCPUs (Intel Xeon)."]}}